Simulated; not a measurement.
{"formula": "SmRhO3", "space_group": "Pnma", "property": "orbital make-up of the electronic states", "method": {"name": "r²SCAN, with Löwdin's projections of the states", "program": "our DFT code", "known_error": "In our tests on 61 crystals, our DFT code and VASP agreed within 0.05 eV on a centre and 1 point on a share nine times in ten, but another choice of orbitals often changes a share by 10 to 60% of itself, and typically moves a centre by 0.1 eV, or by 0.3 for an early metal's d and 0.7 for a metal's p."}, "notes": ["Our DFT code projects the states on free atoms' orbitals, made orthogonal by Löwdin's method, and our own script averages over energy, so counts and shares are approximate.", "A shell's centre is the mean energy of the middle 80% of its filled states, over all its element's atoms, and its marks are the means around their 10% and 90% points. Its count includes its share of the bonds, so a formally empty shell has one too.", "What a shell has below the lowest energy that is counted, as in the 2s bands of N, O and F, is left out, so its count can be short.", "Energies are from the valence-band top, and states are counted down to −12 eV. A shell may have gaps between its marks, so its centre is a mean and needn't be a level. Weight in a distant band can pull a mark far out, and the centre too.", "The shares of the highest filled and the lowest empty state are means over any states that are degenerate with them. Those within 0.3 eV can differ, since a flatter band nearby can outweigh that state.", "The rest of the states lies in shells that aren't named, such as most elements' outer s, or in no orbital, as between the atoms. Most metals' empty p shells aren't projected on, so their neighbours' counts and shares take in part of that weight.", "The d shell of Sm is wide enough to take in part of the neighbours' states, so its weight in the filled states can be too high.", "The remaining notes are on the crystal's structure and ground state.", "Sm is calculated as trivalent, with its 4f electrons held in the core, so their moment and levels are left out. Its PAW file is pslibrary's, regenerated with an added f projector that was set by agreement with VASP.", "Sm's empty 4f level may really lie below the conduction band, and narrow the gap."], "caution": "The crystal's structure or ground state is in some doubt; see the notes after the results.", "structure": {"cell": {"a": 5.814, "b": 7.701, "c": 5.298}, "sites": [["Sm", "4c", 0.0806, 0.25, 0.4723], ["Rh", "4a", 0, 0, 0], ["O", "4c", 0.4599, 0.25, 0.6184], ["O", "8d", 0.1938, 0.5557, 0.6813]], "relaxed_in": "r²SCAN", "starting_structure": "a measured one from the Crystallography Open Database"}, "values": {"filled_shells": {"Sm 5d": {"electrons_per_atom": 1.2, "centre_eV": -4.49, "lower_mark_eV": -6.3, "upper_mark_eV": -1.7}, "Rh 4d": {"electrons_per_atom": 7.3, "centre_eV": -2.75, "lower_mark_eV": -6.2, "upper_mark_eV": -0.4}, "O 2p": {"electrons_per_atom": 4.9, "centre_eV": -4.06, "lower_mark_eV": -6.2, "upper_mark_eV": -1.5}}, "shares_within_0.3_eV_of_the_valence_band_top_percent": {"Rh 4d": 62, "O 2p": 33, "Sm 5d": 3, "the rest": 2}, "shares_within_0.3_eV_of_the_conduction_band_bottom_percent": {"Rh 4d": 65, "O 2p": 23, "Sm 5d": 2, "the rest": 9}, "shares_of_the_highest_filled_state_percent": {"Rh 4d": 63, "O 2p": 33, "Sm 5d": 1, "the rest": 3}, "shares_of_the_lowest_empty_state_percent": {"Rh 4d": 67, "O 2p": 22, "Sm 5d": 3, "the rest": 8}}, "ground_state": {"method": "r²SCAN", "program": "our DFT code", "energy_above_hull_meV_per_atom": 0, "magnetic_order_without_4f_moments": "none"}, "notes_on_the_results": {"notes": ["The remaining notes are on the crystal's structure and ground state.", "In our tests on compounds of Rh, Ir, Pd, Pt or Au with oxygen or a halogen, so narrow a gap in r²SCAN was typically 45 to 65% narrower than HSE06's, which may itself be too wide."]}, "run_times": {"this_property": ["Our DFT code, r²SCAN single point with density of states (20 atoms, 100 k-points, 880-point k-mesh for the density of states): 29 s on 16 vCPUs (AMD EPYC)."]}}